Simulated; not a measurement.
{"formula": "RbPmF4", "space_group": "Pnma", "property": "refractive index and optical absorption", "method": {"name": "r²SCAN by independent particles, moved to HSE06's gap, without excitons, local fields, phonons or spin–orbit coupling", "program": "our DFT code", "known_error": "We have no test with 4f electrons held in the core, and in our tests on 54 other crystals with direct gaps over 1.2 eV, it missed the refractive index measured below the gap by 3% on average."}, "notes": ["The 4f electrons of Pm are held in the core, so every transition from or to them is missing, and the real crystal can absorb light below these onsets.", "The onsets rest on HSE06's gap, which is too narrow in such halides, and leave out excitons, which lower a real edge and so take back part of that error. In our tests on five, that gap lay from 1.5 eV under the measured edge of absorption to 0.3 above it.", "The remaining notes are on the crystal's structure and ground state.", "Pm is calculated as trivalent, with its 4f electrons held in the core, so their moment and levels are left out. Its PAW file is pslibrary's, regenerated with an added f projector that was set by agreement with VASP.", "The gap in r²SCAN is usually too narrow, but the 4f levels that are left out, above all Pr's and Tb's, can really lie inside a wide gap, and make the real one narrower still."], "values": {"refractive_index_at_long_wavelengths": 1.53, "electronic_permittivity": 2.34, "refractive_index_at_589_nm": 1.54, "refractive_index_at_589_nm_by_polarisation": {"along a": 1.53, "along b": 1.54, "along c": 1.54}, "birefringence_at_long_wavelengths": 0.009, "birefringence_at_589_nm": 0.009, "abbe_number": 95, "onset_of_direct_absorption_at_1_per_μm_eV": 9.32, "onset_above_band_gap_eV": 0.16, "onset_of_direct_absorption_at_10_per_μm_eV": 10.02, "direct_absorption_at_589_nm_per_μm": 0, "efficiency_of_an_ideal_solar_cell_0.5_μm_thick_by_direct_absorption_percent": 0.0}, "structure": {"cell": {"a": 6.321, "b": 3.726, "c": 16.055}, "sites": [["Rb", "4c", 0.2246, 0.25, 0.2012], ["Pm", "4c", 0.2518, 0.25, 0.9436], ["F", "4c", 0.0001, 0.25, 0.055], ["F", "4c", 0.099, 0.25, 0.8152], ["F", "4c", 0.1096, 0.25, 0.3726], ["F", "4c", 0.1331, 0.25, 0.5366]], "relaxed_in": "r²SCAN", "starting_structure": "a calculated one from the Alexandria database"}, "ground_state": {"method": "r²SCAN", "program": "our DFT code", "energy_above_hull_meV_per_atom": 0, "magnetic_order_without_4f_moments": "none"}, "notes_on_the_results": {"notes": ["Every transition is moved up by 1.32 eV, which makes the least direct gap 9.27 eV, as in HSE06. The band gap in HSE06 is 9.16 eV, and without phonons nothing is absorbed between the two.", "The transition across r²SCAN's least direct gap, at Γ, is allowed: its Kane energy 2|p|²/m is 2.29 eV, as a mean over polarisations (3.2 along a, 3.7 along b and 0.00 along c). That is summed over the 2 transitions within about 0.03 eV of the lowest. Another strong transition lies only 0.08 eV higher, and isn't counted.", "Some polarisation reaches 1 per μm at 9.29 eV, and at 9.38 eV all of them do, a spread of 0.09 eV. By axis, it is first reached at 9.31 eV along a, 9.29 eV along b and 9.38 eV along c.", "Up to 16 eV, the mean ε₂, smoothed by 0.1 eV, has a peak of 4.6 at 12.2 eV."]}, "run_times": {"this_property": ["Our DFT code, HSE06 single point with band energies (24 atoms, 18 k-points, bands at 8 k-points): 3.3 min on 16 vCPUs (Intel Xeon).", "Our DFT code, r²SCAN single point with independent-particle optics (24 atoms, 48 k-points, 24-point k-mesh for the optics, 211 bands, k·p interpolation between the k-points): 2.8 min on 4 vCPUs (Intel Xeon).", "Our DFT code, r²SCAN single point with independent-particle optics (24 atoms, 48 k-points, 1 k-point for the optics, 83 empty bands): 71 s on 4 vCPUs (Intel Xeon).", "Together these used 69 vCPU-minutes."]}}